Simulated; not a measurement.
{"series": "BH2OH*, on the clean faces of conductors", "what_changes": "the face", "about": "These values are gathered from the members' own records, and the series may have further members that aren't given here. A pair of members is compared in the methods that have both. The methods disagree on it if two put it in opposite orders, each by more than any stated margin, and it's otherwise too close to tell if one is within that margin. Signs are counted likewise. A percentage is null where the mean size is within the margin. Agreement between methods doesn't show that they're right.", "quantities": [{"quantity": "the energy of BH2OH(g) → BH2OH*, in eV", "methods_and_checks": ["Plane-wave PAW DFT. rev-vdW-DF2 made the structures and vibrations, from starts that learned potentials proposed, and r²SCAN+rVV10, optB88-vdW and RPBE are single points on those structures. optB88-vdW is close kin to rev-vdW-DF2, so their agreement shows little, and RPBE has no dispersion, so it binds large fragments too weakly. A star marks what is adsorbed. Each fragment is alone in its cell on a clean face, where a film that grows is crowded and rough. Energies are electronic, with no zero-point energy unless they say so. Against 9 binding energies of H, O and small molecules on Ru, Rh and Ir, derived from measurements, the mean absolute error was 0.33 eV (29% of the mean size) in rev-vdW-DF2, 0.49 (43%) in r²SCAN+rVV10, 0.33 (29%) in optB88-vdW and 0.29 (25%) in RPBE. In rev-vdW-DF2, all of them were too strong. RPBE's error is mostly that of NH₃ and two alkanes, which it binds too weakly or not at all. In rev-vdW-DF2, 7 differences between them of over 0.2 eV (0.61 on average) were 25% off, and 100% had the right sign. So rev-vdW-DF2 missed our pass mark (0.2 eV and 25%, with differences under 50% off and 85% right in sign). Trends between faces are barely tested. No measured case had a halogen, a precursor or a large ligand, or was on Mo or a compound."], "members": [{"member": "Mo(110)", "rev-vdW-DF2": -2.17, "r²SCAN+rVV10": -2.42, "optB88-vdW": -2.05, "RPBE": -1.47}, {"member": "Mo(111)", "rev-vdW-DF2": -1.91, "r²SCAN+rVV10": -2.19, "optB88-vdW": -1.76, "RPBE": -1.16}, {"member": "Mo(321)", "rev-vdW-DF2": -2.1, "r²SCAN+rVV10": -2.35, "optB88-vdW": -1.96, "RPBE": -1.27}, {"member": "Ru(0001)", "rev-vdW-DF2": -2.12, "r²SCAN+rVV10": -2.51, "optB88-vdW": -1.92, "RPBE": -1.35}, {"member": "W(110)", "rev-vdW-DF2": -2.35, "r²SCAN+rVV10": -2.71, "optB88-vdW": -2.18, "RPBE": -1.66}], "agreement": {"margin": 0.05, "all methods but RPBE": {"on_each_member's_sign": {"agree": 5, "disagree": 0}, "on_each_pair's_order": {"agree": 8, "disagree": 1, "too_close_to_tell": 1}}, "all methods": {"on_each_member's_sign": {"agree": 5, "disagree": 0}, "on_each_pair's_order": {"agree": 8, "disagree": 1, "too_close_to_tell": 1}}, "r²SCAN+rVV10 against rev-vdW-DF2": {"on_each_member's_sign": {"agree": 5, "disagree": 0}, "on_each_pair's_order": {"agree": 8, "disagree": 0, "too_close_to_tell": 2}, "mean_difference": -0.306, "mean_absolute_difference_as_percent_of_the_mean_size": 14.4, "mean_absolute_difference_in_changes_between_members_as_percent_of_their_mean_size": 41.1}, "optB88-vdW against rev-vdW-DF2": {"on_each_member's_sign": {"agree": 5, "disagree": 0}, "on_each_pair's_order": {"agree": 8, "disagree": 0, "too_close_to_tell": 2}, "mean_difference": 0.156, "mean_absolute_difference_as_percent_of_the_mean_size": 7.3, "mean_absolute_difference_in_changes_between_members_as_percent_of_their_mean_size": 20.0}, "RPBE against rev-vdW-DF2": {"on_each_member's_sign": {"agree": 5, "disagree": 0}, "on_each_pair's_order": {"agree": 8, "disagree": 0, "too_close_to_tell": 2}, "mean_difference": 0.748, "mean_absolute_difference_as_percent_of_the_mean_size": 35.1, "mean_absolute_difference_in_changes_between_members_as_percent_of_their_mean_size": 36.8}}}]}